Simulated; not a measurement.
{"formula": "NaAsF6", "space_group": "R-3", "property": "lattice thermal conductivity", "of": {"temperature_K": 300}, "method": {"name": "the phonons' Boltzmann equation with three-phonon, four-phonon and isotope scattering, and wave-like tunnelling between branches, on forces from r²SCAN", "program": "The DFT code, phono3py 4.13 and FourPhonon 1.3, with our own scripts for the force constants", "known_error": "In our tests near 300 K, some in PBEsol, crystals that were too anharmonic for this method or had imaginary modes came out at 0.3 to 4 times the measured value."}, "notes": ["The crystal is taken as perfectly ordered, and any mixing of its elements on one kind of site, as in a solid solution, would usually lower the conductivity, and greatly if their masses differ widely.", "Wavevectors q are in the reciprocal axes of the conventional cell.", "The remaining notes are on the crystal's structure and ground state.", "The gap of a halide in r²SCAN is typically 25 to 35% too narrow, by our tests."], "caution": "Some of these results are doubtful; see the notes after them.", "values": {"conductivity_W_per_m_K": null}, "structure": {"cell": {"a": 5.154, "c": 14.157}, "sites": [["Na", "3a", 0, 0, 0], ["As", "3b", 0, 0, 0.5], ["F", "18f", 0.0112, 0.2806, 0.571]], "relaxed_in": "r²SCAN", "starting_structure": "a calculated one from the Materials Project"}, "ground_state": {"method": "r²SCAN", "program": "dft", "energy_above_hull_meV_per_atom": 0, "magnetic_order": "none"}, "notes_on_the_results": {"notes": ["The conductivity isn't settled, since at 300 K the calculated widths of its phonons are on average 16.4% of their frequencies, counting none as over 100%, and we trust this perturbation theory only up to 8%. Without four-phonon scattering, whose calculated rates are unsure once they are so high, the mean width would be 3.2%. The fitted force constants give no imaginary phonon.", "The solution itself came to 0.82 W/(m K), as a mean over directions. That and the figures below may be far off, and count as no values. In our tests, crystals that were too anharmonic mostly came out at 0.4 to 0.9 times their measured conductivities, but CuI at 4 times. The force constants were fitted to the forces in 170 randomly displaced supercells, with Born charges found by perturbation theory with r²SCAN.", "By direction, the solution came to 0.77 W/(m K) in the plane of a and b, and 0.92 along c.", "The heat capacity is 2.40 MJ/(m³ K). In displacements as large as classical thermal motion's, the cubic forces are 15% of the harmonic ones. The strongest bonds set that figure, which says little of a loosely held atom. Over all the modes, most of which carry little heat, the phonons' widths are on average 16.4% of their frequencies, and would be 3.2% without four-phonon scattering. Four-phonon collisions make 49% of the scattering of those that carry the heat.", "Half of the heat is carried by phonons below 29 cm⁻¹, and nine tenths below 258, in a spectrum that reaches 744 and whose widest gap runs from 411 to 566. Half is carried by free paths of over 4.8 nm, in modes that hold 0.76% of the heat capacity. Half is carried by phonons that are faster than 2.3 km/s, and half by those that live longer than 2.1 ps. These medians follow whichever modes still carry the heat, so more scattering can raise them.", "By frequency, in steps of 50 cm⁻¹ from zero, the shares of the heat are 79, 7, 0, 2, 3, 0, 0 and 6%, with 4% above 400. By branch, counted from the lowest at each wavevector, the first 6 carry 37, 34, 12, 1, 1 and 1%, and the other 18 together 14%.", "These are the 8 modes with the largest shares of the heat on this mesh of 1,089 wavevectors, each with its number of equivalent wavevectors, its frequency, speed and lifetime, and their joint share: branch 1 at q = (1/11, 0, 0), ×6, 9 cm⁻¹, 2.8 km/s, 17 ps, 9.8%; branch 2 at q = (1/11, 0, 0), ×6, 15 cm⁻¹, 3.4 km/s, 7.8 ps, 6.8%; branch 3 at q = (1/11, 0, 0), ×6, 21 cm⁻¹, 3.6 km/s, 3.4 ps, 3.4%; branch 2 at q = (0, 1/11, 1/3), ×6, 18 cm⁻¹, 2.7 km/s, 5.9 ps, 3.4%; branch 1 at q = (1/11, 1/11, 0), ×6, 13 cm⁻¹, 2.2 km/s, 8.1 ps, 2.3%; branch 2 at q = (1/11, 0, 1/3), ×6, 27 cm⁻¹, 3.4 km/s, 2.0 ps, 1.8%; branch 1 at q = (0, 1/11, 1/3), ×6, 12 cm⁻¹, 1.5 km/s, 10 ps, 1.7%; branch 1 at q = (2/11, 0, 0), ×6, 18 cm⁻¹, 2.6 km/s, 4.1 ps, 1.7%. The modes nearest Γ also stand for the longer waves that the mesh misses, so their shares, and those of the lowest frequencies, depend on the mesh. The four-phonon rates are sampled at random, so the lifetime and share of a mode that is scattered mostly that way can be far off.", "It would be 194% higher without four-phonon scattering, the same with one isotope of each element, and 1% higher by relaxation times. The rise without four-phonon scattering is more than those collisions' share suggests, partly since it rests on modes with little other scattering, which are sampled coarsely. Tunnelling between modes gives 45% of it, or 0.37 W/(m K), which is left out of the shares of the heat above. Our own correction for the longest sound waves, which phono3py's mesh samples poorly, gives 8% of the conductivity. In grains of 100 nm, whose walls scatter every phonon, it is 0.78 W/(m K), or 95% as much. That includes 0.37 W/(m K) of tunnelling, which was calculated again with the walls' scattering added to the modes' widths. Of the heat in those grains, tunnelling aside, half is carried below 32 cm⁻¹ and nine tenths below 364, and the lowest three branches carry 81%. With tunnelling, the conductivity within such a grain is 0.73 W/(m K) along a, 0.73 along b and 0.87 along c. Tunnelling isn't calculated again for the mean values without four-phonon scattering and with one isotope of each element, but is held at 0.37 W/(m K).", "By the fitted force constants, the lowest optical mode at Γ is 84 cm⁻¹, with 100% of its kinetic energy on F; and the lowest mode of the waves that double the cell, at q = (0, 1/2, 1), is 34 cm⁻¹, moving the atoms mostly perpendicular to c, with 52% of its kinetic energy on F, 37% on As and 11% on Na. Under 40 cm⁻¹ the fit can be off by tens of cm⁻¹, and can hide a weak instability. A mode can be low because its atoms are heavy, so these shares needn't show which atom is held most loosely.", "At 300 K its phonons are strongly damped. Heat then also shifts their frequencies, which is left out, and can change the value by a third or more.", "A separate calculation of its harmonic spectrum, by frozen waves, found no imaginary mode at its own wavevectors."]}, "run_times": {"this_property": ["Drawing of randomly displaced supercells: 2 s on 4 vCPUs (AMD EPYC).", "r²SCAN single point, 174 runs: from 6 s (24 atoms, 12 k-points) to 21 s (40 atoms, 12 k-points) on 4 vCPUs (AMD EPYC), summing to 37 min.", "r²SCAN DFPT permittivity and Born charges with their ground state (8 atoms, 98 k-points, further k-points of its own for the field's response): 6 s on 16 vCPUs (AMD EPYC).", "phono3py and FourPhonon, phonon Boltzmann transport with three-phonon scattering and randomly sampled four-phonon processes, after a fit of force constants to given forces (8 atoms, 1,089 three-phonon q-points): 2.7 min on 16 vCPUs (Intel Xeon).", "Together these used 3.2 vCPU-hours."]}}